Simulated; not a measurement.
{"fragment": "CH3CH2CH2CH", "formula": "C4H8", "face": "C54-TiSi₂(111)", "about": "Part of a network of reactions for the thermal atomic layer deposition of TiSi2 on itself. The slab was cut from the crystal at rev-vdW-DF2's lattice (a = 4.805, b = 8.267, c = 8.541 Å), and is 6.9 Å thick, with its lowest 42% of atoms held and Si outermost. In rev-vdW-DF2 it had the lowest surface energy of 26 endings of 9 low-index faces that aren't polar, each in its smallest cell, at chemical potentials midway between those of the film's equilibria with its two neighbouring solids. In rev-vdW-DF2's tests of this slab with Cl, CO and an adatom, a finer k-mesh than the energies' moved an energy of adsorption by up to 0.01 eV (1.1%), a wider cell (where the site was the same) by 0.006 eV (0.5%), and more held layers by 0.04 eV (3.5%), where the percentages are of those energies' mean size. The film is taken to be this form of the crystal, though it may grow in another, or be amorphous.", "method": "Plane-wave PAW DFT. rev-vdW-DF2 made the structures and vibrations, from starts that learned potentials proposed, and r²SCAN+rVV10, optB88-vdW and RPBE are single points on those structures. optB88-vdW is close kin to rev-vdW-DF2, so their agreement shows little, and RPBE has no dispersion, so it binds large fragments too weakly. A star marks what is adsorbed. Each fragment is alone in its cell on a clean face, where a film that grows is crowded and rough. Energies are electronic, with no zero-point energy unless they say so. The slab is Ti24Si48, with its lowest 30 atoms held, in a cell of 1.36 nm² by 25 Å, with a dipole correction. Its k-mesh is 2×2 shifted for structures and 3×3 for energies, which are extrapolated from a Gaussian smearing of 0.2 eV. Each energy had a search for lower electronic states. rev-vdW-DF2's also tested for a magnet, and the other methods have spin only where it found one. Free molecules and solids were relaxed in rev-vdW-DF2 too, in cells and meshes of their own, and each method has one cutoff for them and the slab. Atoms count as bonded within 1.22 times the sum of their covalent radii plus 0.1 Å, and hollows of different stacking aren't told apart. Wavenumbers are with the slab held still, so by the reduced mass the stretch of a bond to one of its atoms is too low, by up to about half where that atom is much the lighter.", "search": "The learned potential PET-MAD relaxed 112 starts, which were made by docking it at random sites. It then tried 64 changes to the lowest. Another learned potential relaxed 144 more starts. DFT relaxed 5 of the proposed structures.", "known_errors": ["Against 9 binding energies of H, O and small molecules on Ru, Rh and Ir, derived from measurements, the mean absolute error was 0.33 eV (29% of the mean size) in rev-vdW-DF2, 0.49 (43%) in r²SCAN+rVV10, 0.33 (29%) in optB88-vdW and 0.29 (25%) in RPBE. In rev-vdW-DF2, all of them were too strong. RPBE's error is mostly that of NH₃ and two alkanes, which it binds too weakly or not at all. In rev-vdW-DF2, 7 differences between them of over 0.2 eV (0.61 on average) were 25% off, and 100% had the right sign. So rev-vdW-DF2 missed our pass mark (0.2 eV and 25%, with differences under 50% off and 85% right in sign). Trends between faces are barely tested. No measured case had a halogen, a precursor or a large ligand, or was on Mo or a compound.", "A random 75 early fragments were searched again, about three times as hard and from another seed. In rev-vdW-DF2 that found a state over 0.1 eV lower (3% of a mean formation energy) in 6 of them, by at most 0.8 eV. The larger ones among them had had about 50 to 65 starts on PET-MAD, where later ones have 112."], "first_starts_that_became_something_else_on_PET-MAD": {"cyclo[CH(CH3)CH2CH2]*": 2, "CH3CH2CHCH2*": 1}, "formation_energy_eV": {"reaction": "4 CH4(g) → CH3CH2CH2CH* + 4 H2(g)", "rev-vdW-DF2": 2.6, "r²SCAN+rVV10": 2.95, "optB88-vdW": 2.58, "RPBE": 3.93, "range": "1.35 eV, 45% of their mean size (0.37 eV without RPBE)", "signs": "agree"}, "in_rev-vdW-DF2": {"bonded": "C to 2 Si and 1 Ti; H to 1 Ti", "bonds_to_the_slab_Å": {"C1–Si(s)": [1.9, 1.97], "C1–Ti(s)": [2.46], "H2–Ti(s)": [2.09]}, "own_bonds_Å": {"C1–C3": 1.55, "C3–C6": 1.53, "C6–C9": 1.53}, "bader_charge_e": -1.31, "bader_charges_e": {"C1": -1.35, "C3": 0.07, "C6": 0.05, "C9": 0.02}, "work_function_eV": {"clean": 4.68, "with_it": 4.35}, "d_band_centre_of_the_bonded_atoms_when_clean_eV": 1.13, "largest_move_of_a_slab_atom_Å": 0.4, "wavenumbers_cm-1": "55 70 113 128 193 236 319 399 434 582 743 807 839 860 948 1046 1057 1073 1207 1245 1300 1324 1344 1363 1419 1423 1444 1447 2564 2889 2903 2928 2945 2952 2986 3001", "poses_and_their_eV_above_it_on_the_structures_mesh": [["C to 2 Si and 1 Ti; H to 1 Ti", 0.0], ["C to 2 Si and 1 Ti; H to 1 Ti", 0.02], ["C to 1 Si and 1 Ti", 0.14]], "structure_Å": "C1 0.00 0.00 0.90; H2 -0.15 -1.11 1.07; C3 -0.24 0.67 2.27; H4 0.39 0.17 3.03; H5 0.11 1.72 2.21; C6 -1.70 0.67 2.75; H7 -1.73 1.21 3.71; H8 -2.31 1.27 2.05; C9 -2.31 -0.71 2.91; H10 -3.32 -0.66 3.34; H11 -2.39 -1.23 1.95; H12 -1.70 -1.35 3.58; Ti(s) 0.05 -1.61 -0.95; Si(s) -1.05 0.69 -0.61; Si(s) 1.64 0.45 0.06"}, "run_times": ["a search for a fragment's poses with the learned potential PET-MAD (84 atoms): 523 s on 16 vCPUs (AMD EPYC).", "relaxations with a learned potential, and not DFT (84 atoms): 30 s on one shared H100.", "rev-vdW-DF2 relaxation of a slab, 6 runs (72 to 84 atoms): 25 to 234 s each on 16 vCPUs (AMD EPYC).", "rev-vdW-DF2 single point on a slab, with a search for lower electronic states, 3 runs (72 to 84 atoms): 14 to 272 s each on 16 vCPUs (AMD EPYC).", "r²SCAN+rVV10 single point on a slab, with a search for lower electronic states, 2 runs (72 to 84 atoms): 85 to 145 s each on 16 vCPUs (AMD EPYC).", "optB88-vdW single point on a slab, with a search for lower electronic states, 2 runs (72 to 84 atoms): 27 to 49 s each on 16 vCPUs (AMD EPYC).", "RPBE single point on a slab, with a search for lower electronic states, 2 runs (72 to 84 atoms): 19 to 38 s each on 16 vCPUs (AMD EPYC).", "rev-vdW-DF2 force constants of an adsorbate by finite differences in the DFT code, 2 runs (84 atoms): 470 to 533 s each on 16 vCPUs (AMD EPYC)."]}